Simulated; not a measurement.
{"formula": "MgS", "space_group": "R3m", "property": "Bader charges", "method": {"name": "r²SCAN, with Bader's analysis of the density", "program": "our DFT code", "known_error": "In our tests on over 100 crystals, our DFT code's and VASP's mean charges of an element differed by 0.01 e in the median, and by about 0.3 e at most, in perchlorates, where our DFT code's match a calculation with all the electrons."}, "notes": ["A Bader charge is not an oxidation state: in a salt it's usually smaller, and in an alloy it also counts how the atoms share the space.", "Our own script averages the atoms' charges, and gives any maximum of the density on a bond between two like atoms of a non-metal or metalloid to those atoms.", "The remaining notes are on the crystal's structure and ground state.", "The gap in r²SCAN is typically 20 to 30% too narrow, by our tests."], "values": {"mean_charges_e": {"Mg": 1.68, "S": -1.68}, "mean_basin_volumes_Å3": {"Mg": 6.3, "S": 39.0}}, "structure": {"cell": {"a": 4.021, "c": 77.766}, "sites": [["Mg", "3a", 0, 0, 0], ["Mg", "3a", 0, 0, 0.0832], ["Mg", "3a", 0, 0, 0.1664], ["Mg", "3a", 0, 0, 0.2496], ["Mg", "3a", 0, 0, 0.6248], ["Mg", "3a", 0, 0, 0.7083], ["Mg", "3a", 0, 0, 0.7915], ["Mg", "3a", 0, 0, 0.8747], ["S", "3a", 0, 0, 0.0316], ["S", "3a", 0, 0, 0.1148], ["S", "3a", 0, 0, 0.198], ["S", "3a", 0, 0, 0.2812], ["S", "3a", 0, 0, 0.6564], ["S", "3a", 0, 0, 0.7398], ["S", "3a", 0, 0, 0.823], ["S", "3a", 0, 0, 0.9062]], "relaxed_in": "r²SCAN", "starting_structure": "a guess, made by putting other elements into another crystal's structure, and relaxing or resizing it with learned potentials"}, "ground_state": {"method": "r²SCAN", "program": "our DFT code", "energy_above_hull_meV_per_atom": 25, "magnetic_order": "none"}, "notes_on_the_results": {"notes": ["The remaining notes are on the crystal's structure and ground state.", "The crystal lies 25 meV per atom above another structure of this formula, a measured one (COD 9008672) in space group Fm-3m."]}, "run_times": {"this_property": ["Our DFT code, r²SCAN single point with Bader charges (16 atoms, 121 k-points): 22 s on 4 vCPUs (AMD EPYC)."]}}